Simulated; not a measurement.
{"formula": "LiPa9O20", "space_group": "P-1", "property": "magnetic ground state among collinear orders", "method": {"name": "r²SCAN", "program": "dft", "known_error": "On compounds of Ce, Yb and the actinides in our tests, it told rightly whether a magnet has a net moment or is an antiferromagnet in 29 of 41, and gave moments to 30 of 43 that have no magnetic order. Its competing phases and elements may have used any of our builds. Put on one zero, their energies agreed within 0.13 meV per atom in nine of ten, but about one magnetic run in fifty ended in another state."}, "notes": ["The moments are spins alone, and a site's is that within a sphere whose radius is about 0.4 of its atom's shortest bond.", "A label such as Pa1 counts that element's sites, in the structure's order.", "The values with spin–orbit coupling rest on a further run, with no atom moved and the spins started along c. All the others leave it out.", "The polarisation is averaged over about 0.1 eV.", "Few compounds of Pa have been made, so a missing competing phase is likelier than usual.", "A partly filled 5f shell has several states in r²SCAN, and a calculation can end in one that is up to 0.1 eV per atom above the lowest, with another gap and another ranking of the magnetic orders.", "The moments on protactinium are the spins alone, without the orbital moment, which opposes the spin and is usually as large or larger. The real moments on protactinium, and their order, may be quite different, or they may vanish.", "r²SCAN can give a metal moments that are too large, or that the real one lacks, and can choose the wrong order."], "caution": "Some of these results are doubtful; see the notes after them.", "values": {"magnetic_order": "ferromagnetic", "kind_of_order_is_decided_in_this_method": true, "net_moment_μB_per_formula_unit": 6.0, "magnetisation_T": 0.17, "site_moments_μB": {"Pa1": 0.54, "Pa2": 0.56, "Pa3": 0.48, "Pa4": 0.44, "Pa5": 0.53}, "spin_polarisation_at_fermi_level_percent": 100, "whole_band_gap_of_the_insulating_spin_eV": 4.21, "with_spin_orbit": {"sizes_of_spin_moments_μB": {"Pa": 0.37}, "net_spin_moment_μB_per_formula_unit": 4.55}, "without_it_on_the_same_k_points": {"sizes_of_spin_moments_μB": {"Pa": {"from": 0.44, "to": 0.56}}, "net_spin_moment_μB_per_formula_unit": 6.0}, "list_of_orders": [{"order": "parallel spins", "energy_meV_per_magnetic_atom": 0}, {"order": "spins opposed in all of the Pa5–Pa5 pairs at 3.78 Å, none of the Pa3–Pa4 pairs at 3.80 Å, half of the Pa4–Pa5 pairs at 3.80 Å, none of the Pa2–Pa3 pairs at 3.81 Å and none of the Pa1–Pa4 pairs at 3.81 Å", "energy_meV_per_magnetic_atom": 6.8}, {"order": "spins opposed in none of the Pa5–Pa5 pairs at 3.78 Å, none of the Pa3–Pa4 pairs at 3.80 Å, none of the Pa4–Pa5 pairs at 3.80 Å, none of the Pa2–Pa3 pairs at 3.81 Å and all of the Pa1–Pa4 pairs at 3.81 Å", "energy_meV_per_magnetic_atom": 9.0}]}, "structure": {"cell": {"a": 6.664, "b": 7.688, "c": 8.593, "alpha": 102.92, "beta": 97.37, "gamma": 106.8}, "sites": [["Li", "1a", 0, 0, 0], ["Pa", "1c", 0, 0.5, 0], ["Pa", "2i", 0.1989, 0.3963, 0.3948], ["Pa", "2i", 0.1993, 0.9013, 0.3948], ["Pa", "2i", 0.3925, 0.2953, 0.8028], ["Pa", "2i", 0.4004, 0.8034, 0.8032], ["O", "2i", 0.0496, 0.239, 0.8415], ["O", "2i", 0.0539, 0.7033, 0.8375], ["O", "2i", 0.1469, 0.1712, 0.5487], ["O", "2i", 0.1484, 0.6748, 0.5407], ["O", "2i", 0.2624, 0.6287, 0.2485], ["O", "2i", 0.2651, 0.1312, 0.2619], ["O", "2i", 0.3559, 0.5747, 0.9521], ["O", "2i", 0.3641, 0.0785, 0.9444], ["O", "2i", 0.441, 0.5198, 0.6493], ["O", "2i", 0.4451, 0.0253, 0.6464]], "relaxed_in": "r²SCAN", "starting_structure": "a guess, made by putting other elements into another crystal's structure, and relaxing or resizing it with learned potentials"}, "ground_state": {"method": "r²SCAN", "program": "dft", "energy_above_hull_meV_per_atom": 0}, "notes_on_the_results": {"notes": ["By their coarse meshes of k-points, the list's energies can be several meV off.", "This is the lowest state found from 44 collinear starts. The list's distances and energies, per Pa, are from rougher runs with fewer k-points, on the structure relaxed from parallel spins. The list leaves out further states, from +10.5 up.", "It is a half-metal, with its gap in the minority spin. r²SCAN puts the filled 5f levels of protactinium too high and the empty ones too low, which can close a gap, and then makes its magnetic order and spin polarisation unreliable. Such salts are usually insulators, so the real crystal may well have a gap.", "Spin–orbit coupling takes the ground state's density of states at the Fermi level from 0.37 to 0.67 per eV per atom. So large a change may come from a sharp peak, and is then unreliable."]}}